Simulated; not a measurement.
{"formula": "Sr3Cu2Ga2", "space_group": "Pbcm", "property": "electric field gradients and quadrupole couplings", "method": {"name": "r²SCAN", "program": "dft", "known_error": "In our tests on 74 crystals, none a known magnet or with a U, 83 quadrupole couplings lay typically 10% from the measured ones, but small ones can be far off, and in four salts with nearly degenerate d orbitals Fe's Mössbauer splittings were mostly 1.6 to 3 times too large."}, "notes": ["The gradients are for atoms at rest. Vzz is the tensor's principal value of largest size. A coupling is the size of eQVzz/h, for the isotope's tabulated quadrupole moment Q (Stone, IAEA, INDC(NDS)-0833, 2021). A site's number counts its element's sites in the structure's order.", "The gradients are those of the magnetic state, whose order, uneven filling of the orbitals or slight distortion can give a site a gradient or an asymmetry that the structure's symmetry forbids. Where it makes a site's atoms differ, the largest is given. An NQR line leaves out the hyperfine field of that order, which would split it."], "caution": "Some of these results are doubtful; see the notes after them.", "structure": {"cell": {"a": 6.019, "b": 8.555, "c": 13.738}, "sites": [["Sr", "4d", 0.1584, 0.2385, 0.25], ["Sr", "8e", 0.3649, 0.613, 0.6011], ["Cu", "8e", 0.1079, 0.5267, 0.0845], ["Ga", "4c", 0.1199, 0.25, 0], ["Ga", "4d", 0.3116, 0.586, 0.25]], "relaxed_in": "r²SCAN", "starting_structure": "a calculated one from the Alexandria database"}, "values": {"sites": {"Sr1": {"Vzz_1e21_V_per_m2": 4.05, "asymmetry": 0.73, "isotope": "87Sr", "quadrupole_coupling_size_MHz": 29.9, "highest_NQR_line_MHz": 4.76}, "Sr2": {"Vzz_1e21_V_per_m2": 5.51, "asymmetry": 0.96, "isotope": "87Sr", "quadrupole_coupling_size_MHz": 40.6, "highest_NQR_line_MHz": 6.23}, "Cu": {"Vzz_1e21_V_per_m2": 6.93, "asymmetry": 0.14, "Vzz_axis": "at 88° to its shortest bond (to Ga)", "isotope": "63Cu", "quadrupole_coupling_size_MHz": 36.9, "highest_NQR_line_MHz": 18.5}, "Ga1": {"Vzz_1e21_V_per_m2": 2.81, "asymmetry": 0.85, "isotope": "69Ga", "quadrupole_coupling_size_MHz": 11.6, "highest_NQR_line_MHz": 6.48}, "Ga2": {"Vzz_1e21_V_per_m2": -0.25, "asymmetry": 0.7, "isotope": "69Ga", "quadrupole_coupling_size_MHz": 1.05, "highest_NQR_line_MHz": 0.566}}}, "ground_state": {"method": "r²SCAN", "program": "dft", "energy_above_hull_meV_per_atom": 55, "magnetic_order": "ferromagnetic", "kind_of_order_is_decided_in_this_method": false}, "notes_on_the_results": {"notes": ["Among the atoms of Cu, Vzz lies along 4 different directions.", "By Löwdin's projections, Cu's d orbitals hold 9.73 electrons, and dxy + dx²−y² − (dxz + dyz)/2 − dz² is −0.04, with z along the axis of Vzz. These counts move charge from anions to cations, so they compare only between sites with like neighbours, and to about 0.03 electron. A positive imbalance makes Vzz more positive, but uneven p orbitals, which aren't counted, often outweigh it.", "At Sr1, Sr2, Ga1 and Ga2, a coarser mesh of k-points may change the gradient by up to a quarter, or by 0.04 × 10²¹ V/m² where it is small.", "Where the asymmetry is near 1, Vzz's sign and axis say little.", "The remaining notes are on the crystal's structure and ground state.", "The magnetic order is undecided, since the lowest states are too close to rank with confidence. DFT often gives a metal weak moments that the real one lacks, so this one's may not be real."]}, "run_times": {"this_property": ["r²SCAN single point with electric field gradients, 2 runs (28 atoms, spin-polarised): 2.9 min (140 k-points) and 3.6 min (105 k-points) on 16 vCPUs (Intel Xeon).", "r²SCAN single point (28 atoms, 126 k-points, spin-polarised): 4.4 min on 16 vCPUs (Intel Xeon).", "Together these used 2.9 vCPU-hours."]}}